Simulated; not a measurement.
{"title": "The resistivity that dilute O adds to WSi2", "method": "Plane-wave PAW DFT in our DFT code, at 570 eV with a Fermi–Dirac smearing of 0.1 eV. In a small cell of 81 sites, r²SCAN relaxed each defect from one or more shaken starts with no symmetry, and the lowest end was searched for lower electronic and magnetic states in each functional but LAK, which is run without spin, and only where r²SCAN finds no moment. A moment that gains under 0.01 eV is dropped. That form, and up to two within 0.2 eV of it, were then relaxed with their symmetry held in a large cell of 225 sites at the crystal's own lattice, which chose between them. The resistivity is that of a lone defect in the infinite metal, to all orders in the large cell's self-consistent potential (on 3×3×3 k-points), and is averaged over its equivalent sites and orientations. One at.% is one defect for each 100 of the crystal's atoms. PBEsol, RPBE and LAK take the same structure, scaled to their own volume of the crystal. It's the cold, dilute limit, with no phonons, clusters or Kondo effect, and with no spin–orbit coupling unless that is named.", "our tests": "In our r²SCAN tests on about ten symmetric defects in six good metals, a denser mesh or a smearing of 0.04 eV changed the resistivity by at most 2%, and a cell of half the size by at most 4% (or 5% for one very weak scatterer). On 28 impurities' places, about twice as many fresh starts of the same kinds found nothing lower by more than about 0.01 eV, but other kinds of start often did. The functionals' spread is no bound on the error. Every guest between the sites also had a separate search, which began with it in a host atom's place. That found a lower form for about one in twelve, all in compounds, and their records give that form or tell of it. About half of all the guests between the sites also had a wider search in VASP, which led to a form lower than ours for about 4% of them, so some of the rest probably have one too. Where H, B, C, N, O, F, P, S, Cl or Ar stands for a host atom, it was also searched from farther off that site. That found a lower form or pair at about one site in five, as their records say. Other guests had that search only in a few roomy hosts. About 600 of the searched sites also had a wider search in VASP, which led to a still lower form or pair at about 4% of them, so some of the rest probably have one too.", "lab check": "This method passed its lab check on elemental metals. The main method differed from the measured residual resistivities of 67 solutes and vacancies, in 12 elemental metals, by 30% on average, where our limit for passing is 35%. The 6 vacancies were off by a factor of 1.6 on average (5 too high), and the 12 solutes in cobalt by a factor of 1.6 on average (11 too low). The worst was a magnetic solute, too low by a factor of 4.9 in r²SCAN, but within a quarter in three other functionals. The main method differed from 6 less certain values, among them Ru's only two, by a factor of 2.3 on average. We found no measurement for Rh, Ir or a compound.", "host": {"formula": "WSi2", "structure": "C11b", "space group": "I4/mmm (139)", "a, b and c in r²SCAN, Å": [3.212, 3.212, 7.804]}, "defects": [{"defect": "O between the sites", "the added resistivity in the dilute limit, in µΩ·cm per at.%, as a mean over directions": {"r²SCAN": 35.9, "PBEsol": 34.1, "RPBE": 34.0, "LAK": 36.2}, "the methods' range, as % of their mean": 6, "that resistivity along each axis, in r²SCAN": {"a": 25.0, "c": 57.6}, "that resistivity from the small cell, in r²SCAN": {"relaxed": 34.3, "relaxed, with spin–orbit coupling": 35.4}, "the relaxed defect, in r²SCAN": {"nearest atoms' distances from it, Å (and those of their sites in the perfect crystal)": ["2 Si at 1.80 (1.67)", "2 W at 2.05 (1.81)"], "largest move of a host atom, Å": 0.23, "swelling of the crystal at a fixed number of sites, Å³, from the stress": 10.9, "Bader charge, e": -1.68, "host atoms' median Bader charges, e": {"W": 0.1, "Si": -0.05}}, "search": {"starts": 7, "of which ended in this form": 2, "next lowest ends, in r²SCAN": [{"eV higher, in the large cell": 0.2, "nearest atoms": {"Si": 2, "W": 1}, "shortest distance, Å": 1.6}, {"eV higher, in the small cell": 0.24, "nearest atoms": {"Si": 2, "W": 2}, "shortest distance, Å": 1.74}]}, "doubts": ["Some of these results are doubtful; see the notes after them."], "notes_on_the_results": {"doubts": ["Defects add very much in this crystal, as they do in semimetals. The value is only the slope at vanishing concentration, with the pure, cold crystal's Fermi level. A whole at.% would shift and blur the bands, and may add far less, as it may at room temperature."]}}, {"defect": "O bound to a vacancy on the W site", "the added resistivity in the dilute limit, in µΩ·cm per at.%, as a mean over directions": {"r²SCAN": 69.7, "PBEsol": 72.0, "RPBE": 70.9, "LAK": 67.9}, "the methods' range, as % of their mean": 6, "that resistivity along each axis, in r²SCAN": {"a": 86.1, "c": 37.0}, "that resistivity from the small cell, in r²SCAN": {"relaxed": 70.6, "with the host's atoms left on their sites": 75.9, "relaxed, with spin–orbit coupling": 78.9}, "the relaxed defect, in r²SCAN": {"nearest atoms' distances from it, Å (and those of their sites in the perfect crystal)": ["1 Si at 1.68 (1.44)", "2 Si at 1.91 (2.04)"], "largest move of a host atom, Å": 0.24, "distance from the site's middle, Å": 1.26, "swelling of the crystal at a fixed number of sites, Å³, from the stress": 1.3, "Bader charge, e": -1.75, "host atoms' median Bader charges, e": {"W": 0.1, "Si": -0.05}}, "search": {"starts": 6, "of which ended in this form": 2, "next lowest ends, in r²SCAN": [{"eV higher, in the small cell": 1.36, "nearest atoms": {"Si": 2, "W": 1}, "shortest distance, Å": 1.76}, {"eV higher, in the small cell": 1.58, "nearest atoms": {"Si": 3}, "shortest distance, Å": 1.71}]}, "doubts": ["Some of these results are doubtful; see the notes after them."], "notes_on_the_results": {"doubts": ["Defects add very much in this crystal, as they do in semimetals. The value is only the slope at vanishing concentration, with the pure, cold crystal's Fermi level. A whole at.% would shift and blur the bands, and may add far less, as it may at room temperature."]}}, {"defect": "O bound to a vacancy on the Si site", "the added resistivity in the dilute limit, in µΩ·cm per at.%, as a mean over directions": {"r²SCAN": 71.7, "PBEsol": 66.0, "RPBE": 67.9, "LAK": 75.4}, "the methods' range, as % of their mean": 13, "that resistivity along each axis, in r²SCAN": {"a": 68.8, "c": 77.6}, "that resistivity from the small cell, in r²SCAN": {"relaxed": 98.9, "with the host's atoms left on their sites": 218.0, "relaxed, with spin–orbit coupling": 108.0}, "the relaxed defect, in r²SCAN": {"nearest atoms' distances from it, Å (and those of their sites in the perfect crystal)": ["1 Si at 1.73 (1.75)"], "largest move of a host atom, Å": 0.11, "distance from the site's middle, Å": 0.89, "swelling of the crystal at a fixed number of sites, Å³, from the stress": 0.1, "Bader charge, e": -1.43, "host atoms' median Bader charges, e": {"W": 0.1, "Si": -0.05}}, "search": {"starts": 6, "of which ended in this form": 3, "next lowest ends, in r²SCAN": [{"eV higher, in the small cell": 0.22, "nearest atoms": {"W": 3, "Si": 4}, "shortest distance, Å": 2.24}, {"eV higher, in the small cell": 4.06, "nearest atoms": {"Si": 1, "W": 2}, "shortest distance, Å": 1.7}]}, "doubts": ["Some of these results are doubtful; see the notes after them."], "notes_on_the_results": {"doubts": ["Defects add very much in this crystal, as they do in semimetals. The value is only the slope at vanishing concentration, with the pure, cold crystal's Fermi level. A whole at.% would shift and blur the bands, and may add far less, as it may at room temperature.", "The small cell's value is 38% higher, so the large one's may not have converged.", "In r²SCAN, PBEsol, RPBE and LAK the program warns that the defect's disturbance fills the supercell."]}}], "where it sits": {"about": "Each place's energy over the lowest one's, in eV, with any host atom that it replaces returned to the crystal. Vibrations are left out, and this doesn't say how much dissolves. The energies depend on the host's chemical potentials, and are given at the two outer bounds, where one of its own point defects costs nothing. A compound that forms a second phase first can stop an eV or more short of either. A functional is left out if those defects lack it, or if in it they would form by themselves. A place that is lowest at both bounds is lowest at any composition, and otherwise these don't settle it.", "at the bound that is rich in W": {"between the sites": {"r²SCAN": 1.57, "PBEsol": 1.29, "RPBE": 1.43}, "bound to a vacancy on the W site": {"r²SCAN": 3.57, "PBEsol": 3.41, "RPBE": 3.2}, "bound to a vacancy on the Si site": {"r²SCAN": 0.0, "PBEsol": 0.0, "RPBE": 0.0}}, "at the bound that is rich in Si": {"between the sites": {"r²SCAN": 3.51, "PBEsol": 3.14, "RPBE": 3.09}, "bound to a vacancy on the W site": {"r²SCAN": 0.0, "PBEsol": 0.0, "RPBE": 0.0}, "bound to a vacancy on the Si site": {"r²SCAN": 4.69, "PBEsol": 4.48, "RPBE": 4.09}}, "halfway between those": {"between the sites": {"r²SCAN": 0.75, "PBEsol": 0.51, "RPBE": 0.66}, "bound to a vacancy on the W site": {"r²SCAN": 0.0, "PBEsol": 0.0, "RPBE": 0.0}, "bound to a vacancy on the Si site": {"r²SCAN": 0.56, "PBEsol": 0.54, "RPBE": 0.44}}}, "series": ["The resistivity of O between the sites in conductors for wiring (those whose own defects typically add over 60 µΩ·cm per at.%)", "The resistivity of foreign atoms between the sites of WSi2", "The resistivity of O in place of an atom in conductors for wiring (those whose own defects typically add over 60 µΩ·cm per at.%)", "The resistivity of foreign atoms on the W site of WSi2", "The resistivity of foreign atoms on the Si site of WSi2"], "structures, in r²SCAN": {"crystal": {"primitive vectors, Å": [[0.0, -3.2116, 0.0], [-3.2116, 0.0, 0.0], [1.6058, -1.6058, -3.902]], "atoms, Å": ["W 0 0 0", "Si -1.6058 -1.6058 -1.289", "Si 0 -3.2116 -2.6131"], "supercell, in primitive vectors": [[0, 5, 0], [-5, 0, 0], [-4, -1, 3]]}, "O between the sites": {"place in the crystal, Å": [0.0, -1.606, -3.057], "nearest atoms, from there": ["O 0 0 0", "Si 0 1.716 0.54", "Si 0 -1.716 0.54", "W 1.816 0 -0.944", "W -1.816 0 -0.944", "Si -1.749 0 1.852", "Si 1.749 0 1.852", "Si 0 1.572 -2.19", "Si 0 -1.572 -2.19", "W 0 -1.592 3.039", "W 0 1.592 3.039", "Si -3.24 1.618 0.455", "Si 3.24 1.618 0.455", "Si -3.24 -1.618 0.455", "Si 3.24 -1.618 0.455", "W 1.599 3.178 -0.833", "W -1.599 3.178 -0.833", "W 1.599 -3.178 -0.833", "W -1.599 -3.178 -0.833", "Si 1.637 0 -3.473", "Si -1.637 0 -3.473", "Si -1.645 -3.217 1.787", "Si 1.645 -3.217 1.787", "Si -1.645 3.217 1.787", "Si 1.645 3.217 1.787"]}, "O bound to a vacancy on the W site": {"place in the crystal, Å": [0.0, 0.0, 0.0], "nearest atoms, from there": ["O 0 0.349 1.216", "Si 1.499 1.534 1.218", "Si -1.499 1.534 1.218", "Si -1.537 -1.534 -1.235", "Si 1.537 -1.534 -1.235", "Si -1.565 1.58 -1.26", "Si 1.565 1.58 -1.26", "Si 0 0.003 -2.598", "Si 1.676 -1.682 1.252", "Si -1.676 -1.682 1.252", "Si 0 -0.014 2.858", "W 0 -3.204 0.003", "W -3.209 -0.004 -0.004", "W 3.209 -0.004 -0.004", "W 0 3.26 -0.023", "Si 3.183 0.021 2.593", "Si -3.183 0.021 2.593", "Si 0 3.195 2.592", "Si 0 -3.205 2.602", "Si 0 -3.212 -2.609", "Si -3.213 -0.002 -2.609", "Si 3.213 -0.002 -2.609", "Si 0 3.227 -2.615"]}, "O bound to a vacancy on the Si site": {"place in the crystal, Å": [-1.606, -1.606, -1.289], "nearest atoms, from there": ["O -0.505 0.505 -0.531", "Si 0.032 -0.032 2.474", "W -1.55 1.55 1.236", "Si 1.59 -1.59 -1.301", "Si -1.592 1.592 -1.334", "Si 1.614 1.631 -1.3", "Si -1.631 -1.614 -1.3", "W -0.005 0.005 -2.656", "W 1.645 -1.645 1.317", "W -1.676 -1.666 1.339", "W 1.666 1.676 1.339", "Si -0.007 -3.131 0.008", "Si 3.131 0.007 0.008", "Si 0.027 3.208 0.009", "Si -3.208 -0.027 0.009", "Si 0.016 3.208 2.579", "Si -3.208 -0.016 2.579", "Si 3.207 0.003 2.584", "Si -0.003 -3.207 2.584", "W -0.003 3.209 -2.614", "W -3.209 0.003 -2.614", "W 3.216 0.011 -2.607", "W -0.011 -3.216 -2.607", "Si -1.59 1.59 3.877", "Si 1.586 -1.586 -3.894"]}}, "run_times": ["r²SCAN relaxation of the perfect crystal in our DFT code (3 atoms): 11 s on 8 vCPUs (AMD EPYC).", "r²SCAN relaxations from several starts, without symmetry, in our DFT code, 3 runs (81 to 82 atoms): 883 to 2,458 s each on 16 vCPUs (AMD EPYC).", "r²SCAN relaxation in our DFT code, 4 runs (225 to 226 atoms): 393 to 1,048 s each on 16 vCPUs (AMD EPYC).", "r²SCAN search for lower electronic states in our DFT code, 3 runs (81 to 82 atoms): 513 to 935 s each on 16 vCPUs (AMD EPYC).", "PBEsol stresses of the perfect crystal, for its volume, in our DFT code (3 atoms): 13 s on 8 vCPUs (AMD EPYC).", "PBEsol search for lower electronic states in our DFT code, 3 runs (81 to 82 atoms): 187 to 285 s each on 16 vCPUs (AMD EPYC).", "RPBE stresses of the perfect crystal, for its volume, in our DFT code (3 atoms): 18 s on 8 vCPUs (AMD EPYC).", "RPBE search for lower electronic states in our DFT code, 3 runs (81 to 82 atoms): 255 to 306 s each on 16 vCPUs (AMD EPYC).", "r²SCAN residual resistivity in our DFT code, 8 runs (81 to 226 atoms): 106 to 793 s each on 16 vCPUs (AMD EPYC).", "PBEsol residual resistivity in our DFT code, 3 runs (225 to 226 atoms): 332 to 529 s each on 16 vCPUs (AMD EPYC).", "RPBE residual resistivity in our DFT code (226 atoms): 506 s on 16 vCPUs (AMD EPYC).", "LAK stresses of the perfect crystal, for its volume, in our DFT code (3 atoms): 16 s on 8 vCPUs (AMD EPYC).", "LAK residual resistivity in our DFT code, 3 runs (225 to 226 atoms): 517 to 641 s each on 16 vCPUs (AMD EPYC).", "r²SCAN+SOC residual resistivity in our DFT code (82 atoms): 742 s on 16 vCPUs (AMD EPYC).", "r²SCAN single point on the perfect supercell in our DFT code, 2 runs (81 to 225 atoms): 11 to 46 s each on 16 vCPUs (AMD EPYC).", "PBEsol single point on the perfect supercell in our DFT code (225 atoms): 43 s on 16 vCPUs (AMD EPYC).", "RPBE single point on the perfect supercell in our DFT code (225 atoms): 42 s on 16 vCPUs (AMD EPYC).", "r²SCAN stresses of the perfect crystal, for its volume, in our DFT code (3 atoms): 19 s on 8 vCPUs (AMD EPYC).", "RPBE residual resistivity in our DFT code, in which at least one calculation stopped for want of memory, 2 runs: 406 to 550 s each on 16 vCPUs (AMD EPYC).", "RPBE residual resistivity in our DFT code, 2 runs (225 atoms): 22 to 28 s each on one H200.", "r²SCAN+SOC residual resistivity in our DFT code, in which at least one calculation stopped for want of memory, 2 runs: 450 to 471 s each on 16 vCPUs (AMD EPYC).", "r²SCAN+SOC residual resistivity in our DFT code, 2 runs (81 atoms): 36 to 42 s each on one H200."]}